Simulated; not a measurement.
{"formula": "BaCa2Bi2", "space_group": "P-3m1", "property": "Seebeck coefficient against doping and temperature", "of": {"carriers": "electrons"}, "method": {"name": "Boltzmann equation at a constant relaxation time, on HSE06's bands with spin–orbit coupling, as our own script fitted them to its levels and r²SCAN's", "program": "The DFT code and BoltzTraP2 26.3.1", "known_error": "In our only tests with gaps over 1 eV in r²SCAN, on three oxides and TiCoSb, whose gaps reach 2.2 eV, it fell short of all 14 measured coefficients, typically by a third. Our checks add no k-points between the lines that a note describes, so a value can occasionally be off by several times what they show, above all where many bands cross near an edge, as in a supercell."}, "notes": ["Each mass is that of one parabolic band with as many electrons and the same conductivity or Seebeck coefficient.", "The values without an axis are for grains of all orientations side by side.", "While one sign of carrier conducts, the coefficient depends on how the relaxation time changes with energy, and not on its length. The second set of values has scattering in proportion to the density of states, which in doped crystals missed measurements by more, nearly always falling short, and sometimes had the wrong sign.", "The highest power factor is sought among the dopings of 10¹⁷ to 10²¹ per cm³ that give the coefficient the carriers' own sign, and leave the Fermi level within 0.5 eV of the gap.", "Doping only moves the Fermi level in the static crystal's bands, which is crude at 10²¹ per cm³. Phonon drag and polarons are left out, and whether the crystal can be so doped or so heated isn't calculated.", "The remaining notes are on the crystal's structure and ground state.", "Without spin–orbit coupling, the gap in r²SCAN+rVV10 of a compound of Pb, Bi or Po can be far wider than the real one, as it is in PbTe and Bi₂Te₃.", "With spin–orbit coupling a gap in r²SCAN+rVV10 is usually too narrow, so it needn't be nearer the real one than the gap without."], "values": {"net_doping_per_cm3": [1e+18, 1e+19, 1e+20, 1e+21], "seebeck_coefficient_microvolt_per_K": {"300 K": [-526, -330, -150, -39], "600 K": [-619, -421, -230, -74], "900 K": [-663, -472, -277, -102]}, "seebeck_coefficient_with_scattering_by_density_of_states_microvolt_per_K": {"300 K": [-477, -281, -111, -20], "600 K": [-569, -371, -184, -39], "900 K": [-610, -421, -228, -58]}, "seebeck_coefficient_by_axis_microvolt_per_K": {"a": {"300 K": [-525, -329, -149, -38], "600 K": [-617, -420, -228, -73], "900 K": [-663, -470, -275, -101]}, "c": {"300 K": [-530, -333, -155, -45], "600 K": [-627, -430, -238, -81], "900 K": [-664, -481, -286, -107]}}, "conductivity_over_relaxation_time_1e18_per_ohm_m_s": {"300 K": [0.055, 0.55, 5.3, 48], "600 K": [0.052, 0.52, 5.2, 47], "900 K": [0.05, 0.5, 4.9, 44]}, "conductivity_over_relaxation_time_by_axis_1e18_per_ohm_m_s": {"a": {"300 K": [0.069, 0.68, 6.6, 58], "600 K": [0.065, 0.64, 6.3, 56], "900 K": [0.061, 0.61, 6.0, 52]}, "c": {"300 K": [0.028, 0.28, 2.8, 29], "600 K": [0.028, 0.28, 2.8, 28], "900 K": [0.028, 0.28, 2.8, 26]}}, "undoped_seebeck_coefficient_microvolt_per_K": {"600 K": -356, "900 K": -346}, "undoped_seebeck_coefficient_with_scattering_by_density_of_states_microvolt_per_K": {"600 K": 49, "900 K": -219}, "undoped_seebeck_coefficient_by_axis_microvolt_per_K": {"a": {"600 K": -649, "900 K": -460}, "c": {"600 K": 284, "900 K": -24}}, "undoped_conductivity_over_relaxation_time_1e18_per_ohm_m_s": {"600 K": 7e-05, "900 K": 0.0065}, "undoped_conductivity_over_relaxation_time_by_axis_1e18_per_ohm_m_s": {"a": {"600 K": 7.3e-05, "900 K": 0.0072}, "c": {"600 K": 6.6e-05, "900 K": 0.0051}}, "undoped_carriers_of_each_sign_per_cm3": {"600 K": 860000000000000.0, "900 K": 9.2e+16}, "fermi_level_above_the_conduction_band_bottom_eV": {"300 K": [-0.09, -0.03, 0.05, 0.26], "600 K": [-0.24, -0.12, 0.01, 0.25], "900 K": [-0.41, -0.24, -0.05, 0.23]}, "conductivity_mass_in_electron_masses": {"300 K": [0.51, 0.51, 0.53, 0.58], "600 K": [0.54, 0.54, 0.55, 0.6], "900 K": [0.57, 0.57, 0.57, 0.65]}, "seebeck_mass_in_electron_masses": {"300 K": [1.3, 1.3, 1.3, 1.3], "600 K": [1.3, 1.3, 1.3, 1.3], "900 K": [1.3, 1.3, 1.3, 1.2]}, "highest_power_factor_over_relaxation_time_1e10_W_per_m_K2_s": {"300 K": 12, "600 K": 33, "900 K": 53}, "doping_at_that_power_factor_per_cm3": {"300 K": 1e+20, "600 K": 3e+20, "900 K": 5e+20}, "seebeck_coefficient_at_that_power_factor_microvolt_per_K": {"300 K": -126, "600 K": -139, "900 K": -156}, "gap_of_these_bands_eV": 1.18}, "structure": {"cell": {"a": 5.243, "c": 8.428}, "sites": [["Ba", "1a", 0, 0, 0], ["Ca", "2d", "1/3", "2/3", 0.3631], ["Bi", "2d", "1/3", "2/3", 0.7525]], "relaxed_in": "r²SCAN+rVV10", "starting_structure": "a calculated one from the Open Quantum Materials Database"}, "ground_state": {"method": "r²SCAN+rVV10", "program": "dft", "energy_above_hull_meV_per_atom": 0, "magnetic_order": "none"}, "notes_on_the_results": {"notes": ["The bands are r²SCAN's, corrected by a fit to HSE06's own levels at 49 k-points. Near the edges the fit misses a point that is left out of it by about 5 meV, on average.", "The bands have a gap of 1.18 eV, against a gap of 1.06 eV in r²SCAN with spin–orbit coupling.", "Within 0.3 eV of their bottom, the conduction bands have minima at M (3 valleys) and at Γ (one valley, 0.14 eV higher). Valleys with a barrier of under 15 meV between them count as one. Where two bands cross, the interpolation can make the crossing look like a valley.", "The sums count the calculated bands' states within 1.2 eV of the band edges, with BoltzTraP2's limit on the Fermi function's argument (fd._FD_XMAX) set to 60. For the second set, our script finds the mean squared velocity at each energy in bins of 0.005 meV, on up to eight randomly shifted k-meshes.", "BoltzTraP2 interpolated the bands from 303 k-points that symmetry leaves distinct, and misses further points near the edges by about 2 meV. The crystal's lattice planes lie up to 8.4 Å apart, so each k-point near a band edge was put on a line of 20 across the zone, at right angles to those planes. As a check, the sums were repeated with lines of half as many, and with a Fourier series that is smoother from one line to the next, each time with other random shifts. That changes the given tables of Seebeck coefficients and conductivities by 4% or less, with a coefficient's size taken as at least 86 μV/K and at most 500.", "The undoped values hang on the gap, and the coefficient above all on the assumption that electrons and holes have the same relaxation time. At 600 K the two sets disagree even in its sign, so the bands alone don't settle it. At 600 and 900 K they hold only for a perfect crystal, since a real one's defects can outnumber so few carriers. At 300 K so few carriers cross the gap that they aren't given."]}, "run_times": {"this_property": ["r²SCAN single point, 2 runs (5 atoms): 7 s (75 k-points) and 8 s (240 k-points) on 4 vCPUs (AMD EPYC).", "r²SCAN single point with band energies, 2 runs (5 atoms, 75 k-points): 7 s (bands at 9 k-points) and 11 s (bands at 38 k-points) on 4 vCPUs (AMD EPYC).", "r²SCAN+SOC single point with band energies, 3 runs (5 atoms, 75 k-points): from 11 s (bands at 28 k-points) to 15 s (bands at 62 k-points) on 16 vCPUs (Intel Xeon), summing to 41 s.", "r²SCAN+SOC single point with band energies, 2 runs (5 atoms, 75 k-points): 15 s (bands at 9 k-points) and 18 s (bands at 7 k-points) on 4 vCPUs (Intel Xeon).", "Gaussian-process model of a hybrid's correction to the bands, 3 runs: 1 to 2 s each on 4 vCPUs (AMD EPYC), summing to 4 s.", "HSE06+SOC single point with band energies, 2 runs (5 atoms, 36 k-points, light settings): 1.7 min (bands at 23 k-points) and 2.6 min (bands at 19 k-points) on 16 vCPUs (Intel Xeon).", "r²SCAN+SOC single point with band energies, 2 runs (5 atoms, 75 k-points): 28 s (bands at 109 k-points) and 30 s (bands at 110 k-points) on 16 vCPUs (Intel Xeon).", "BoltzTraP2, band interpolation and Boltzmann transport, 3 runs (5 atoms, 6 bands): from 11 s (303 irreducible k-points) to 13 s (218 irreducible k-points) on 4 vCPUs (AMD EPYC), summing to 37 s.", "BoltzTraP2, band interpolation and search for valleys (5 atoms, 6 bands, 90 irreducible k-points): 3 s on 4 vCPUs (AMD EPYC).", "Together these used 1.7 vCPU-hours."]}}